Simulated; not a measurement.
{"formula": "BaPuS3", "space_group": "Pnma", "property": "effective masses", "method": {"name": "r²SCAN+rVV10 without spin–orbit coupling or phonons, as the bare bands' conductivity masses, averaged over each edge's carriers at 300 K", "program": "The DFT code and BoltzTraP2 26.3.1", "known_error": "We have no test on magnets or on bands as narrow as its electrons', whose masses depend strongly on the functional, and whose real carriers often hop as small polarons."}, "notes": ["A carrier's mass is the harmonic mean over directions.", "The distance to the next band is the least at one k-point, among the states within 0.1 eV of the edge.", "A density-of-states mass is that of one band with both spins which would hold as many carriers.", "The moments are held in their order, which a real crystal may have lost at 300 K. Another order, even of nearly the same energy, can halve or double a heavy mass.", "In reality an actinide's 5f bands are much changed by spin–orbit coupling and by correlation, which are left out, so the figures for any edge that is made of them are only a rough guide.", "The remaining notes are on the crystal's structure and ground state.", "A partly filled 5f shell has several states in r²SCAN, and a calculation can end in one that is up to 0.1 eV per atom above the lowest, with another gap and another ranking of the magnetic orders.", "r²SCAN puts the filled 5f levels of plutonium too high and the empty ones too low, so the real gap may be much wider than r²SCAN's.", "r²SCAN+rVV10 can choose the wrong magnetic order, or give one to a crystal that really has none."], "caution": "Some of these results are doubtful; see the notes after them.", "structure": {"cell": {"a": 7.494, "b": 10.299, "c": 7.119}, "sites": [["Ba", "4c", 0.0629, 0.25, 0.4827], ["Pu", "4a", 0, 0, 0], ["S", "4c", 0.476, 0.25, 0.5851], ["S", "8d", 0.2013, 0.5435, 0.699]], "relaxed_in": "r²SCAN+rVV10", "starting_structure": "a calculated one from the Alexandria database"}, "values": {"electron_mass_mₑ": 5.7, "electron_masses_by_direction_mₑ": {"along a": 4.6, "along c": 6.3, "along b": 6.8}, "electron_density_of_states_mass_mₑ": 4.4, "effective_density_of_conduction_states_at_300_K_per_cm3": 2.4e+20, "conduction_bottom_at": "Γ", "distance_to_the_next_conduction_band_of_its_spin_eV": 0.0, "distance_to_the_conduction_bottom_of_the_other_spin_eV": 1.19, "hole_mass_mₑ": 1.8, "hole_masses_by_direction_mₑ": {"along a": 1.2, "along c": 1.7, "along b": 4.2}, "hole_density_of_states_mass_mₑ": 1.2, "effective_density_of_valence_states_at_300_K_per_cm3": 3.3e+19, "valence_top_at": "Γ", "distance_to_the_next_valence_band_of_its_spin_eV": 0.0, "distance_to_the_valence_top_of_the_other_spin_eV": 0.64}, "ground_state": {"method": "r²SCAN+rVV10", "program": "dft", "energy_above_hull_meV_per_atom": 0, "magnetic_order": "ferromagnetic"}, "notes_on_the_results": {"notes": ["The gap of these bands, 0.51 eV, is well under HSE06's, 1.62, so their edges may be other states than the real ones, or have other shapes.", "The remaining notes are on the crystal's structure and ground state.", "The ground state's moments on plutonium are the spins alone, without the orbital moments that spin–orbit coupling brings. The real moments on plutonium, and their order, may be quite different, or they may vanish."]}, "run_times": {"this_property": ["r²SCAN+rVV10 single point with band energies, 6 runs (20 atoms, 128 k-points, spin-polarised): from 1.9 min (bands at 146 k-points) to 13 min (bands at 320 k-points) on 16 vCPUs, summing to 33 min.", "BoltzTraP2, band interpolation and Boltzmann transport (20 atoms, 18 bands, 409 irreducible k-points): 14 s on 4 vCPUs (AMD EPYC).", "Together these used 8.7 vCPU-hours."]}}